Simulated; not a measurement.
{"formula": "ZnTc2O8", "space_group": "P-3m1", "property": "orbital make-up of the electronic states", "method": {"name": "r²SCAN+rVV10, with Löwdin's projections of the states", "program": "our DFT code", "known_error": "In our tests on 61 crystals, our DFT code and VASP agreed within 0.05 eV on a centre and 1 point on a share nine times in ten, but another choice of orbitals often changes a share by 10 to 60% of itself, and typically moves a centre by 0.1 eV, or by 0.3 for an early metal's d and 0.7 for a metal's p."}, "notes": ["Our DFT code projects the states on free atoms' orbitals, made orthogonal by Löwdin's method, and our own script averages over energy, so counts and shares are approximate.", "A shell's centre is the mean energy of the middle 80% of its filled states, over all its element's atoms, and its marks are the means around their 10% and 90% points. Its count includes its share of the bonds, so a formally empty shell has one too.", "What a shell has below the lowest energy that is counted, as in the 2s bands of N, O and F, is left out, so its count can be short.", "In our tests against measurement (in arXiv:1505.05245 and arXiv:2007.11150), r²SCAN put the d states of Zn and Cd 1.6 to 3.2 eV too high.", "Energies are from the valence-band top, and states are counted down to −12 eV, or −17 for Zn 3d. A shell may have gaps between its marks, so its centre is a mean and needn't be a level. Weight in a distant band can pull a mark far out, and the centre too.", "The shares of the highest filled and the lowest empty state are means over any states that are degenerate with them. Those within 0.3 eV can differ, since a flatter band nearby can outweigh that state.", "The rest of the states lies in shells that aren't named, such as most elements' outer s, or in no orbital, as between the atoms. Most metals' empty p shells aren't projected on, so their neighbours' counts and shares take in part of that weight.", "The remaining notes are on the crystal's structure and ground state.", "The gap in r²SCAN+rVV10 is typically 20 to 30% too narrow, by our tests."], "values": {"filled_shells": {"Zn 3d": {"electrons_per_atom": 9.9, "centre_eV": -3.55, "lower_mark_eV": -5.3, "upper_mark_eV": -1.2}, "Tc 4d": {"electrons_per_atom": 4.2, "centre_eV": -4.36, "lower_mark_eV": -5.5, "upper_mark_eV": -3.0}, "O 2p": {"electrons_per_atom": 4.7, "centre_eV": -2.01, "lower_mark_eV": -5.0, "upper_mark_eV": -0.3}}, "shares_within_0.3_eV_of_the_valence_band_top_percent": {"O 2p": 94, "Zn 3d": 4, "the rest": 1}, "shares_within_0.3_eV_of_the_conduction_band_bottom_percent": {"Tc 4d": 48, "O 2p": 47, "the rest": 4}, "shares_of_the_highest_filled_state_percent": {"O 2p": 93, "Zn 3d": 6, "the rest": 1}, "shares_of_the_lowest_empty_state_percent": {"Tc 4d": 49, "O 2p": 45, "the rest": 6}}, "structure": {"cell": {"a": 5.686, "c": 5.953}, "sites": [["Zn", "1a", 0, 0, 0], ["Tc", "2d", "1/3", "2/3", 0.2924], ["O", "2d", "1/3", "2/3", 0.5764], ["O", "6i", 0.1686, 0.8314, 0.198]], "relaxed_in": "r²SCAN+rVV10", "starting_structure": "a guess, made by putting other elements into another crystal's structure, and relaxing or resizing it with learned potentials"}, "ground_state": {"method": "r²SCAN+rVV10", "program": "our DFT code", "energy_above_hull_meV_per_atom": 0, "magnetic_order": "none"}, "run_times": {"this_property": ["Our DFT code, r²SCAN+rVV10 single point with density of states (11 atoms, 5×5×5 k-mesh, 1,210-point k-mesh for the density of states): 14 s on 16 vCPUs (Intel Xeon)."]}}